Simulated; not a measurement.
{"formula": "Sr2CaSnSe4", "space_group": "P2/m", "property": "orbital make-up of the electronic states", "method": {"name": "r²SCAN+rVV10, with Löwdin's projections of the states", "program": "our DFT code", "known_error": "In our tests on 61 crystals, our DFT code and VASP agreed within 0.05 eV on a centre and 1 point on a share nine times in ten, but another choice of orbitals often changes a share by 10 to 60% of itself, and typically moves a centre by 0.1 eV, or by 0.3 for an early metal's d and 0.7 for a metal's p."}, "notes": ["Our DFT code projects the states on free atoms' orbitals, made orthogonal by Löwdin's method, and our own script averages over energy, so counts and shares are approximate.", "A shell's centre is the mean energy of the middle 80% of its filled states, over all its element's atoms, and its marks are the means around their 10% and 90% points. Its count includes its share of the bonds, so a formally empty shell has one too.", "Energies are from the valence-band top, and states are counted down to −17 eV. A shell may have gaps between its marks, so its centre is a mean and needn't be a level. Weight in a distant band can pull a mark far out, and the centre too.", "The shares of the highest filled and the lowest empty state are means over any states that are degenerate with them. Those within 0.3 eV can differ, since a flatter band nearby can outweigh that state.", "The rest of the states lies in shells that aren't named, such as most elements' outer s, or in no orbital, as between the atoms. Most metals' empty p shells aren't projected on, so their neighbours' counts and shares take in part of that weight.", "The empty d shells of Sr and Ca are projected on for the shares, and not for the counts.", "The d shells of Sr and Ca are wide enough to take in part of the neighbours' states, so their weight in the filled states can be too high.", "These states are calculated without spin–orbit coupling, which would split Se 4p and Sn 5p.", "The remaining notes are on the crystal's structure and ground state.", "The gap in r²SCAN+rVV10 is typically 20 to 30% too narrow, by our tests."], "values": {"filled_shells": {"Sn 5s": {"electrons_per_atom": 1.9, "centre_eV": -5.24, "lower_mark_eV": -7.8, "upper_mark_eV": -0.3}, "Sn 5p": {"electrons_per_atom": 1.7, "centre_eV": null, "lower_mark_eV": null, "upper_mark_eV": -2.3}, "Se 4p": {"electrons_per_atom": 5.2, "centre_eV": -2.18, "lower_mark_eV": -3.5, "upper_mark_eV": -1.1}}, "shares_within_0.3_eV_of_the_valence_band_top_percent": {"Se 4p": 57, "Sn 5s": 27, "Sr 4d": 11, "Ca 3d": 2, "the rest": 3}, "shares_within_0.3_eV_of_the_conduction_band_bottom_percent": {"Sr 4d": 43, "Sn 5p": 18, "Ca 3d": 18, "Se 4p": 6, "the rest": 15}, "shares_of_the_highest_filled_state_percent": {"Se 4p": 60, "Sn 5s": 30, "Sr 4d": 7, "the rest": 3}, "shares_of_the_lowest_empty_state_percent": {"Sr 4d": 62, "Ca 3d": 30, "Se 4p": 1, "the rest": 7}}, "structure": {"cell": {"a": 7.47, "b": 4.32, "c": 7.512, "beta": 109.41}, "sites": [["Sr", "1a", 0, 0, 0], ["Sr", "1f", 0, 0.5, 0.5], ["Ca", "1e", 0.5, 0.5, 0], ["Sn", "1g", 0.5, 0, 0.5], ["Se", "2m", 0.2611, 0, 0.7567], ["Se", "2n", 0.2586, 0.5, 0.2489]], "relaxed_in": "r²SCAN+rVV10", "starting_structure": "a calculated one from the Alexandria database"}, "ground_state": {"method": "r²SCAN+rVV10", "program": "our DFT code", "energy_above_hull_meV_per_atom": 43, "magnetic_order": "none"}, "notes_on_the_results": {"notes": ["Part of Sn 5p lies far down, among the s bands, which pull its lower mark down to −11.6 eV, and can pull its centre too, which comes out at −3.89 eV, so neither is given as a value."]}, "run_times": {"this_property": ["Our DFT code, r²SCAN+rVV10 single point with density of states, 2 runs (8 atoms, 96 k-points, 832-point k-mesh for the density of states): 19 to 34 s each on 16 vCPUs (AMD EPYC).", "Of these, the runs added for the analysis of the shells (methods run: r²SCAN+rVV10) used 9.1 vCPU-minutes.", "Of these, the runs added for the analysis of the band edges (methods run: r²SCAN+rVV10) used 5.1 vCPU-minutes.", "A calculation may also rest on runs that weren't added for it."]}}